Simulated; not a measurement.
{"formula": "Ni2HfAl", "space_group": "Fm-3m", "property": "relaxed structure and ground state", "method": {"name": "LAK", "program": "VASP 6.6.1", "in_general": "The crystal is relaxed with density functional theory in VASP, a plane-wave PAW code, using LAK, a meta-GGA functional, with spin. DFT starts from a learned potential's guess (PET-MAD or PET-OMat) where that lies near the starting structure, and from the starting structure too where the guess goes far. A few collinear magnetic orders are tried wherever a moment survives, and the relaxation keeps the starting symmetry unless such an order lowers it. All this is at 0 K, for perfectly ordered crystals, without zero-point energy, spin–orbit coupling, a Hubbard U or long-range dispersion forces. VASP gives the energies, forces and stresses, and our own optimiser moves the atoms and the cell, with the stress corrected for the finite cutoff."}, "structure": {"cell": {"a": 6.121}, "sites": [["Ni", "8c", 0.25, 0.25, 0.25], ["Hf", "4a", 0, 0, 0], ["Al", "4b", 0.5, 0.5, 0.5]], "relaxed_in": "LAK", "starting_structure": "a calculated one from the Materials Project", "before_relaxation": {"space_group": "Fm-3m", "cell": {"a": 6.03}, "sites": [["Ni", "8c", 0.25, 0.25, 0.25], ["Hf", "4a", 0, 0, 0], ["Al", "4b", 0.5, 0.5, 0.5]]}}, "values": {"volume_Å3_per_atom": 14.33, "density_g_per_cm3": 9.35, "formation_energy_eV_per_atom": -0.573, "band_gap_eV": 0.0, "magnetic_order": "antiferromagnetic", "net_spin_moment_μB_per_formula_unit": 0.0, "largest_atomic_spin_moment_μB": 0.55}, "notes_on_the_results": {"notes": ["Relaxed Ni₂HfAl: space group Fm-3m, 4 atoms in the primitive cell, 14.33 Å³ per atom, 9.35 g/cm³", "Neighbours: Ni has 4 Hf at 2.65 Å, 4 Al at 2.65 Å and 6 Ni at 3.06 Å. Hf has 8 Ni at 2.65 Å and 6 Al at 3.06 Å. Al has 8 Ni at 2.65 Å and 6 Hf at 3.06 Å.", "Formation energy: −0.573 eV per atom, from ferromagnetic fcc Ni (space group Fm-3m), hcp Hf (space group P6_3/mmc) and fcc Al (space group Fm-3m).", "Magnetism: antiferromagnetic, with no net moment. Spins are opposed in half of the Ni–Ni pairs at 3.06 Å and in half at 4.33 Å. The spins form (111) layers 1.8 Å apart, two up and two down. The moments within atomic spheres, whose radii are about 0.4 of each atom's shortest bond and so grow with it, are Ni ±0.55 μB.", "This is the lowest state found from eight collinear starts. On the structure relaxed from parallel spins, rougher runs with fewer k-points give the states these energies in meV per Ni, by the share of Ni–Ni pairs that are opposed: this order (half at 3.06 Å), −15.7; parallel (0.4 μB on Ni), 0; no moments, +5.5. With each relaxed and with the full k-points, this state lies 24 meV per Ni below the state without moments. The list leaves out further states, from −3.7 up.", "This order strains the crystal by up to 0.9% and shifts atoms by up to 0.05 Å, which is averaged out in the structure above.", "Band gap (LAK): none, as the valence and conduction bands overlap, by at least 0.39 eV. The density of states at the Fermi level, averaged over about 0.1 eV, is 0.25 per eV per atom."]}, "run_times": {"this_calculation": ["VASP, LAK single point, 12 runs (light settings): from 41 s (4 atoms, 432 k-points) to 11 min (8 atoms, 256 k-points, spin-polarised) on 4 vCPUs, summing to 41 min.", "VASP, LAK single point (8 atoms, 864 k-points, spin-polarised): 7.7 min on 16 vCPUs (AMD EPYC).", "The learned potential PET-OMat, finite-difference Hessian to precondition DFT's relaxation, 8 runs: from 6 s to 18 s (both of those: 4 atoms) on 4 vCPUs, summing to 92 s.", "VASP, LAK relaxation, 3 runs (4 atoms, 3 steps): from 4.3 min to 5.4 min (both of those: 7×7×7 k-mesh, spin-polarised) on 4 vCPUs (AMD EPYC), summing to 15 min.", "VASP, LAK relaxation, 5 runs (spin-polarised): from 8.1 min (4 atoms, 12×12×12 k-mesh, 3 steps) to 18 min (8 atoms, 196 k-points, 8 steps) on 16 vCPUs, summing to 66 min.", "VASP, LAK single point with band energies (8 atoms, 864 k-points, bands at 545 k-points, spin-polarised): 37 min on 16 vCPUs (Intel Xeon).", "Together these used 33 vCPU-hours."]}}